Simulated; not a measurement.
{"title": "The residual resistivity of amorphous CaSi", "composition, at.%": {"Ca": 50.0, "Si": 50.0}, "the perfect crystal": "CaSi (CrB type), Cmcm (63)", "series": ["The residual resistivity of amorphous Ca–Si", "The residual resistivity of CaSi (CrB type) as it loses its order", "The residual resistivity of amorphous silicides"], "method": "The Kubo–Greenwood formula, summed by our own script on the levels and velocities of plane-wave PAW DFT in VASP 6.6.1, in r²SCAN, PBEsol and LDA, all on structures that PBEsol relaxed at 400 eV on 2×2×2 k-points. Each method has one self-consistent run on each cell, on 8 other inequivalent k-points, at 400 eV, with a Gaussian smearing of 0.1 eV and the PBE PAW datasets Si and Ca_sv. The runs have no spin, and no moments were tried. A periodic cell conducts perfectly by itself, so each one's conductivity, as a mean over directions, was summed with an added scattering rate η of 0.1 to 0.5 eV (a Lorentzian's half width), and fitted to 1/(ρ + aη) + cη. The result is the cells' mean ρ, and the extrapolation is our own. The atoms are at rest, so it leaves out phonons, as well as grain boundaries, surfaces, spin–orbit coupling and localisation beyond the cell.", "structures found by": "Three glasses of 140 atoms in a cube were quenched on the learned potential PET-MAD-XS, which has no spin, with every mass set to 40 u. Each random packing was held at 2400 K for 4 ps, cooled to 720 K at a fixed volume, in 20 ps, and then further at zero pressure. The learned potential PET-MAD relaxed its atoms, and PBEsol then relaxed those and its volume. That is a far faster quench than any real one, and a deposited film may be less dense, differently ordered, partly crystalline or of several phases.", "our tests": "We haven't tested the size of the glass's cell, or the speed of its quench.", "lab check": "This method missed its lab check on glasses. r²SCAN (or PBEsol, for one with moments) was off by a factor of 1.5 on average, where our limit for passing is 1.35, against the measured resistivities of 14 amorphous alloys of transition metals with Si, Al or N. It was too low for 12 of them, and sevenfold too low for the richest in Si. It also put two of Ti with Si in the wrong order, among three pairs that differ only in composition. All were of two elements, only one had N, and none had Cu, Ru, Rh, Ir, B, C, O or two transition metals.", "doubts": ["Some of these results are doubtful; see the notes after them."], "results": {"r²SCAN": {"the residual resistivity, in µΩ·cm": 1140, "the same from each cell alone, µΩ·cm": [1090, 962, 1370], "the same from η of 0.2 to 0.6 eV, µΩ·cm": 1070, "states at the Fermi level, per eV and atom": 0.29, "the perfect crystal's states there": 0.36, "energy over the perfect crystal, eV per atom": 0.208}, "PBEsol": {"the residual resistivity, in µΩ·cm": 908, "the same from each cell alone, µΩ·cm": [882, 782, 1060], "the same from η of 0.2 to 0.6 eV, µΩ·cm": 841, "states at the Fermi level, per eV and atom": 0.33, "the perfect crystal's states there": 0.46, "energy over the perfect crystal, eV per atom": 0.205}, "LDA": {"the residual resistivity, in µΩ·cm": 903, "the same from each cell alone, µΩ·cm": [876, 780, 1050], "the same from η of 0.2 to 0.6 eV, µΩ·cm": 835, "states at the Fermi level, per eV and atom": 0.33, "the perfect crystal's states there": 0.47, "energy over the perfect crystal, eV per atom": 0.213}}, "the methods' range, as % of their mean": 24, "each element's rough share of the states at the Fermi level within the atoms' spheres, in r²SCAN, %": {"Ca": 45, "Si": 55}, "the relaxed cells, in PBEsol": {"density, g/cm³": 2.3, "the perfect crystal's density, g/cm³": 2.45, "swelling over the perfect crystal with as many atoms, % by volume (unsure by 0.5 points or more)": 6.8, "shortest and typical distance from an atom of the first element to the nearest of the second, Å": {"Ca–Ca": [3.16, 3.46], "Ca–Si": [2.76, 2.93], "Si–Si": [2.28, 2.38]}}, "the first cell": {"vectors, Å": [[15.075, 0.0, 0.0], [0.0, 15.075, 0.0], [0.0, 0.0, 15.075]], "atoms, Å": [["Si", 10.73, 11.26, 9.84], ["Si", 9.58, 10.57, 7.76], ["Si", 1.3, 3.31, 5.21], ["Si", 5.0, 3.14, 8.85], ["Si", 7.9, 4.05, 10.32], ["Si", 7.94, 11.29, 1.08], ["Si", 3.26, 0.58, 10.35], ["Si", 9.94, 8.23, 7.46], ["Si", 8.5, 14.4, 8.24], ["Si", 4.04, 3.17, 3.39], ["Si", 5.04, 8.04, 3.91], ["Si", 1.7, 12.3, 9.72], ["Si", 12.25, 0.34, 9.28], ["Si", 13.18, 12.02, 5.63], ["Si", 14.49, 3.69, 11.83], ["Si", 5.6, 13.91, 3.41], ["Si", 5.8, 9.76, 11.05], ["Si", 14.61, 8.91, 14.21], ["Si", 10.95, 3.56, 7.07], ["Si", 7.26, 3.61, 8.07], ["Si", 6.22, 2.68, 4.23], ["Si", 2.11, 5.09, 6.65], ["Si", 0.03, 10.67, 9.65], ["Si", 8.76, 11.19, 3.38], ["Si", 12.72, 12.39, 0.48], ["Si", 5.74, 3.2, 11.09], ["Si", 10.03, 10.86, 12.13], ["Si", 9.32, 1.25, 0.07], ["Si", 3.35, 11.68, 14.3], ["Si", 13.45, 3.78, 1.23], ["Si", 7.3, 0.17, 14.62], ["Si", 11.9, 9.05, 2.46], ["Si", 7.75, 3.31, 0.37], ["Si", 11.56, 0.21, 3.36], ["Si", 14.11, 13.53, 13.92], ["Si", 13.18, 7.65, 3.86], ["Si", 6.5, 11.76, 2.91], ["Si", 4.94, 10.75, 7.56], ["Si", 7.15, 0.53, 4.09], ["Si", 4.18, 1.06, 8.13], ["Si", 11.19, 3.76, 4.7], ["Si", 0.47, 14.77, 0.6], ["Si", 8.6, 6.05, 11.29], ["Si", 2.42, 7.34, 11.63], ["Si", 7.14, 13.97, 12.58], ["Si", 10.66, 1.15, 13.21], ["Si", 9.01, 7.31, 5.39], ["Si", 8.57, 5.29, 1.49], ["Si", 11.51, 9.27, 10.89], ["Si", 0.99, 0.9, 5.29], ["Si", 14.51, 0.86, 9.35], ["Si", 4.17, 6.9, 0.48], ["Si", 13.01, 4.8, 13.46], ["Si", 5.0, 4.14, 13.08], ["Si", 2.54, 0.92, 0.06], ["Si", 2.64, 8.73, 4.24], ["Si", 13.21, 5.56, 11.09], ["Si", 13.29, 10.0, 0.78], ["Si", 0.58, 4.91, 1.3], ["Si", 14.8, 4.58, 6.81], ["Si", 6.54, 6.76, 5.26], ["Si", 0.46, 8.72, 8.39], ["Si", 9.88, 6.95, 0.43], ["Si", 1.17, 14.58, 10.08], ["Si", 12.3, 2.49, 2.98], ["Si", 2.05, 10.8, 3.13], ["Si", 3.38, 4.89, 8.71], ["Si", 5.91, 8.95, 8.83], ["Si", 12.28, 14.24, 5.38], ["Si", 3.61, 6.09, 13.32], ["Ca", 10.79, 3.88, 0.07], ["Ca", 4.73, 1.05, 13.1], ["Ca", 6.7, 1.13, 6.87], ["Ca", 14.34, 10.27, 3.66], ["Ca", 11.07, 7.09, 12.81], ["Ca", 4.48, 9.81, 1.58], ["Ca", 9.63, 1.93, 9.01], ["Ca", 4.91, 4.35, 6.16], ["Ca", 1.79, 14.06, 13.02], ["Ca", 4.38, 11.24, 4.76], ["Ca", 2.61, 5.7, 3.58], ["Ca", 0.75, 5.91, 9.42], ["Ca", 5.93, 5.29, 2.6], ["Ca", 13.25, 0.91, 12.08], ["Ca", 3.94, 7.72, 6.83], ["Ca", 10.9, 3.74, 11.69], ["Ca", 3.87, 0.73, 5.04], ["Ca", 8.62, 8.88, 10.28], ["Ca", 0.19, 2.62, 14.38], ["Ca", 7.89, 8.33, 2.63], ["Ca", 14.07, 4.8, 3.85], ["Ca", 1.39, 10.82, 6.62], ["Ca", 7.33, 10.88, 13.18], ["Ca", 9.99, 0.9, 5.82], ["Ca", 2.59, 3.56, 11.42], ["Ca", 4.19, 8.96, 13.36], ["Ca", 4.53, 12.47, 11.6], ["Ca", 8.58, 14.08, 2.18], ["Ca", 10.29, 9.87, 0.23], ["Ca", 11.08, 13.13, 7.66], ["Ca", 7.73, 12.97, 5.69], ["Ca", 14.51, 14.12, 3.46], ["Ca", 10.8, 9.73, 5.07], ["Ca", 3.09, 9.58, 9.68], ["Ca", 1.35, 10.54, 12.44], ["Ca", 10.74, 6.17, 3.13], ["Ca", 9.81, 13.37, 14.17], ["Ca", 5.55, 1.38, 1.59], ["Ca", 12.7, 9.9, 8.02], ["Ca", 13.13, 6.79, 0.75], ["Ca", 9.18, 2.42, 2.79], ["Ca", 7.31, 11.82, 9.24], ["Ca", 1.13, 2.15, 2.53], ["Ca", 11.49, 12.38, 3.09], ["Ca", 8.43, 4.42, 5.46], ["Ca", 7.28, 9.51, 6.13], ["Ca", 7.11, 6.09, 14.07], ["Ca", 14.86, 13.97, 7.2], ["Ca", 0.56, 6.09, 13.53], ["Ca", 13.72, 13.05, 10.45], ["Ca", 14.3, 8.28, 11.18], ["Ca", 10.95, 6.37, 9.44], ["Ca", 0.66, 11.59, 0.54], ["Ca", 12.43, 0.51, 0.61], ["Ca", 13.2, 3.37, 9.05], ["Ca", 5.28, 6.4, 10.72], ["Ca", 6.4, 0.46, 10.06], ["Ca", 2.89, 13.56, 2.03], ["Ca", 1.62, 2.34, 8.04], ["Ca", 5.68, 13.08, 0.2], ["Ca", 11.96, 6.21, 6.24], ["Ca", 7.59, 6.48, 8.09], ["Ca", 3.77, 13.39, 8.04], ["Ca", 0.34, 7.45, 5.84], ["Ca", 13.37, 1.91, 5.93], ["Ca", 12.89, 10.94, 12.97], ["Ca", 7.95, 2.31, 12.72], ["Ca", 3.29, 3.99, 0.41], ["Ca", 1.32, 8.08, 1.47], ["Ca", 9.92, 14.05, 10.9]]}, "notes_on_the_results": {"doubts": ["Above about 300 µΩ·cm, localisation and the functionals' too small gaps matter, so the true value may be far higher. It may even be an insulator, for which this method gives a finite value too."]}, "run_times": ["melting and quenching, on the learned potential PET-MAD-XS, 3 runs (140 atoms): 601 to 700 s each on 4 vCPUs (Intel Xeon).", "relaxations with the learned potential PET-MAD, and not DFT, 4 runs (140 to 192 atoms): 20 to 32 s each on 4 vCPUs (AMD EPYC, Intel Xeon).", "PBEsol relaxation, in VASP, 8 runs (140 to 192 atoms): 353 to 4,973 s each on 32 vCPUs (AMD EPYC, Intel Xeon).", "r²SCAN single point with optical matrix elements, in VASP, 6 runs (140 to 192 atoms): 1,552 to 3,700 s each on 32 vCPUs (AMD EPYC, Intel Xeon).", "PBEsol single point with optical matrix elements, in VASP, 6 runs (140 to 192 atoms): 708 to 2,473 s each on 32 vCPUs (AMD EPYC, Intel Xeon).", "LDA single point with optical matrix elements, in VASP, 6 runs (140 to 192 atoms): 924 to 1,876 s each on 32 vCPUs (AMD EPYC, Intel Xeon)."]}